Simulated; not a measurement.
{"formula": "LaAl2", "space_group": "Imma", "property": "relaxed structure and formation energy", "method": {"name": "r²SCAN", "program": "dft", "known_error": "On alloys and other crystals with few anions or none in our tests, it missed measured formation enthalpies by 0.05 eV per atom and volumes by 1.5% on average. Its competing phases and elements may have used any of our builds. Put on one zero, their energies agreed within 0.13 meV per atom in nine of ten, but about one magnetic run in fifty ended in another state."}, "notes": ["A learned potential took the relaxation's first steps, and DFT finished it. No distortion of lower symmetry was looked for, except any that an order of spins or orbitals brings, so the crystal may be unstable against one.", "The hull is built from a list of measured and predicted phases of these elements, in the same method. Most of those were relaxed by a learned potential and then loosely by DFT, which in a few left the potential's cell as it was.", "The states at the Fermi level are averaged over about 0.1 eV.", "The formation energy is relative to double hcp La and fcc Al."], "caution": "Some of these results are doubtful; see the notes after them.", "values": {"formation_energy_eV_per_atom": -0.485, "energy_above_hull_meV_per_atom": 56, "cohesive_energy_eV_per_atom": 4.19, "band_gap_eV": 0.0, "states_at_fermi_level_per_eV_per_atom": 0.67, "unenhanced_sommerfeld_coefficient_mJ_per_K2_per_mol_of_atoms": 1.59, "density_g_per_cm3": 4.43, "volume_Å3_per_atom": 24.08, "magnetic_order": "ferromagnetic", "kind_of_order_is_decided_in_this_method": true, "net_moment_μB_per_formula_unit": 0.62, "dimensions_of_bonding": 3, "is_polar": false, "nearest_neighbours_Å": {"Al–Al": 2.7, "La–Al": 3.25}, "neighbours": {"La": "12 Al at 3.25 to 3.56 Å and 4 La (2 at 3.90 and 2 at 3.99 Å)", "Al": "4 Al (2 at 2.70, 1 at 2.88 and 1 at 2.89 Å) and 6 La at 3.25 to 3.56 Å"}, "lowest_mixture_of_other_formulas": [{"formula": "LaAl3", "space_group": "P6_3/mmc", "share_of_atoms": 0.667, "formation_energy_eV_per_atom": -0.481, "structure_is_from": "the Materials Project"}, {"formula": "LaAl", "space_group": "Cmcm", "share_of_atoms": 0.333, "formation_energy_eV_per_atom": -0.466, "structure_is_from": "the Materials Project"}], "energy_above_that_mixture_meV_per_atom": -9}, "measured": ["Measured on LaAl2 (cubic Laves, Fd-3m): Sommerfeld coefficient 3.67 mJ/(K²·mol of atoms) (specific heat).", "Measured on LaAl2 (Fd-3m): band gap 0 eV (a metal, no gap).", "Measured on Al2La (Fd-3m): band gap 0 eV (a metal, no gap).", "Measured on LaAl2 (Fd-3m): density 4.74 g/cm³ (X-ray density).", "Measured on LaAl2 (Fd-3m): formation enthalpy -0.52037 eV/atom (298 K).", "Measured on Al2La (Fd-3m): formation enthalpy -150.7 kJ/mol.", "Measured on LaAl2 (Fd-3m): formation enthalpy -36 kcal/mol (298 K)."], "structure": {"cell": {"a": 4.562, "b": 7.586, "c": 8.348}, "sites": [["La", "4e", 0, 0.25, 0.0541], ["Al", "8h", 0, 0.0603, 0.664]], "relaxed_in": "r²SCAN", "before_relaxation": {"source": "a calculated one from the Alexandria database", "space_group": "Imma", "cell": {"a": 4.553, "b": 7.483, "c": 8.432}, "sites": [["La", "4e", 0, 0.25, 0.0571], ["Al", "8h", 0, 0.0607, 0.6637]]}}, "notes_on_the_results": {"notes": ["The crystal lies 56 meV per atom above another structure of this formula, one from the Materials Project in space group Fd-3m. That structure has a formation energy of −0.541 eV per atom and 22.4 Å³ per atom, and is listed with 6 atoms in its primitive cell. On its own mesh of k-points, that structure's gap is zero in r²SCAN. The Materials Project or the COD lists a sample in that space group.", "The relaxed crystal is itself among the listed phases, one built by analogy with a form of LaIn₂.", "DFT often gives a metal weak moments that the real one lacks, so this one's may not be real."]}, "run_times": {"relaxation_and_ground_state": ["The learned potential PET-MAD, first guess at the structure, which DFT may not use (6 atoms): 9 s on 4 vCPUs (AMD EPYC).", "r²SCAN single point, 7 runs: from 7 s (6 atoms, 75 k-points, spin-polarised) to 75 s (6 atoms, 256 k-points, spin-polarised, light settings) on 4 vCPUs (Intel Xeon), summing to 4.0 min.", "r²SCAN single point, 7 runs (spin-polarised): from 7 s (12 atoms, 128 k-points, light settings) to 38 s (6 atoms, 648 k-points) on 16 vCPUs, summing to 1.9 min.", "r²SCAN relaxation (6 atoms, 288 k-points, spin-polarised, 7 steps): 20 s on 16 vCPUs (Intel Xeon).", "r²SCAN relaxation (6 atoms, 288 k-points, 6 steps): 18 s on 4 vCPUs (Intel Xeon).", "r²SCAN single point with band energies (6 atoms, 648 k-points, bands at 231 k-points, spin-polarised): 18 s on 16 vCPUs (Intel Xeon).", "Together these used 58 vCPU-minutes."]}}